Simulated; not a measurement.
{"formula": "Ba3HfZr2O9", "space_group": "P-3m1", "property": "spin–orbit splittings at the band edges", "method": {"name": "r²SCAN with spin–orbit coupling", "program": "dft", "known_error": "In our tests on 11 semiconductors with no atom heavier than tellurium, r²SCAN's split-off energies were typically 5% under the measured ones (in Carrier and Wei, arXiv:cond-mat/0403409), while its gaps are usually too narrow, and its spin splittings have had only one test against measurement (Sakano et al., arXiv:1205.3005)."}, "notes": ["The bands, and so the gap, were made self-consistent with spin–orbit coupling, with no atom moved.", "The crystal has an inversion, which with time reversal keeps every level twofold, so no band's spins are split.", "The remaining notes are on the crystal's structure and ground state.", "The gap in r²SCAN is typically 20 to 30% too narrow, by our tests."], "values": {"r²SCAN_gap_without_the_coupling_eV": 3.86, "r²SCAN_gap_with_the_coupling_eV": 3.81, "valence_top_at": "A", "conduction_bottom_at": "Γ", "valence_spin_splitting_meV": 0, "valence_spin_splitting_coefficient_α_eV_Å": 0, "conduction_split_off_energy_eV": 0.13, "conduction_spin_splitting_meV": 0, "conduction_spin_splitting_coefficient_α_eV_Å": 0}, "structure": {"cell": {"a": 5.934, "c": 7.267}, "sites": [["Ba", "1a", 0, 0, 0], ["Ba", "2d", "1/3", "2/3", 0.3331], ["Hf", "1b", 0, 0, 0.5], ["Zr", "2d", "1/3", "2/3", 0.8323], ["O", "3e", 0.5, 0, 0], ["O", "6i", 0.166, 0.834, 0.6657]], "relaxed_in": "r²SCAN", "starting_structure": "a calculated one from the Alexandria database"}, "ground_state": {"method": "r²SCAN", "program": "dft", "energy_above_hull_meV_per_atom": 0, "magnetic_order": "none"}, "notes_on_the_results": {"notes": ["Without the coupling, the valence edge at A has three levels within 1.0 meV. With it, the second pair of levels there lies under 1 meV lower than the first, and the third 17 meV lower. The closest fit to one threefold level has a split-off energy of 17 meV. That doesn't count as a value, since unrelated levels can fit so small an energy by chance.", "Without the coupling, the conduction edge at Γ has three levels within 1.0 meV. With it, the second pair of levels there lies under 1 meV higher than the first, and the third 130 meV higher. That fits one threefold level which the crystal field has split, with a split-off energy of 130 meV, though the levels' orbitals weren't examined."]}, "run_times": {"this_property": ["r²SCAN+SOC single point with band energies (15 atoms, 4×4×4 k-mesh, with a search for the band edges over many further k-points): 15 s on 16 vCPUs (AMD EPYC)."]}}